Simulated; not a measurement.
{"formula": "CaCl2", "space_group": "P4_2/mnm", "property": "electric field gradients and quadrupole couplings", "method": {"name": "r²SCAN+rVV10", "program": "dft", "known_error": "In our tests on 74 crystals, 83 quadrupole couplings of various elements lay typically 10% from the measured ones, and within 25% four times in five, though small ones can be far off."}, "notes": ["The gradients are for atoms at rest. Vzz is the tensor's principal value of largest size. A coupling is the size of eQVzz/h, for the isotope's tabulated quadrupole moment Q (Stone, IAEA, INDC(NDS)-0833, 2021).", "The remaining notes are on the crystal's structure and ground state.", "A measured crystal that otherwise matches it is reported with a distortion to a lower symmetry, which the calculated one lacks.", "A real form can lie above another if it is made at high pressure or temperature. DFT can also misrank two forms, as r²SCAN puts rutile above anatase, and hcp Co above bcc.", "The gap of a halide in r²SCAN+rVV10 is typically 25 to 35% too narrow, by our tests."], "caution": "Some of these results are doubtful; see the notes after them.", "values": {"sites": {"Ca": {"Vzz_1e21_V_per_m2": 0.75, "asymmetry": 0.86, "isotope": "43Ca", "quadrupole_coupling_size_MHz": 0.738, "highest_NQR_line_MHz": 0.146}, "Cl": {"Vzz_1e21_V_per_m2": -4.49, "asymmetry": 0.41, "Vzz_axis": "at right angles to c", "isotope": "35Cl", "quadrupole_coupling_size_MHz": 8.86, "highest_NQR_line_MHz": 4.55}}}, "structure": {"cell": {"a": 6.365, "c": 4.147}, "sites": [["Ca", "2a", 0, 0, 0], ["Cl", "4f", 0.3026, 0.3026, 0]], "relaxed_in": "r²SCAN+rVV10", "starting_structure": "a calculated one from the Materials Project"}, "ground_state": {"method": "r²SCAN+rVV10", "program": "dft", "energy_above_hull_meV_per_atom": 13, "magnetic_order": "none"}, "notes_on_the_results": {"notes": ["By Löwdin's projections, Cl's p orbital along the axis of Vzz holds 1.90 electrons, and the two across it 1.83 each on average. These counts move charge from anions to cations, so they compare only between sites with like neighbours, and to about 0.03 electron. In our tests an imbalance of under 0.2 electron followed the gradient poorly.", "Where the asymmetry is near 1, Vzz's sign and axis say little.", "The remaining notes are on the crystal's structure and ground state.", "The crystal lies 13 meV per atom above another structure of this formula, one built by analogy in space group Pbca."]}, "run_times": {"this_property": ["r²SCAN+rVV10 single point with electric field gradients (6 atoms, 216 k-points): 6 s on 4 vCPUs (AMD EPYC).", "r²SCAN+rVV10 single point (6 atoms, 216 k-points): 6 s on 4 vCPUs (AMD EPYC).", "Together these used 48 vCPU-seconds."]}}